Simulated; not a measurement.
{"formula": "Ti10CoSb5", "space_group": "I422", "property": "magnetic ground state among collinear orders", "method": {"name": "r²SCAN", "program": "dft", "known_error": "On metals of V to Ni other than oxides and halides in our tests, it told rightly whether a magnet has a net moment or is an antiferromagnet in 82 of 96, made strong magnets' net moments 14% too large on average, and gave moments to 13 of 22 that have no magnetic order. Its competing phases and elements may have used any of our builds. Put on one zero, their energies agreed within 0.13 meV per atom in nine of ten, but about one magnetic run in fifty ended in another state."}, "notes": ["The moments are spins alone, and a site's is that within a sphere whose radius is about 0.4 of its atom's shortest bond.", "A label such as Ti1 counts that element's sites, in the structure's order.", "The values with spin–orbit coupling rest on a further run, with no atom moved and the spins started along c. All the others leave it out.", "r²SCAN puts the magnetic metals Cr, Fe and Co too low in energy beside many of their compounds, so one that has been made can seem unstable, most of all where that element is among its competing phases.", "Plain r²SCAN's moments in the antiferromagnetic metals that we tested were about right where the measured ones are large, but 1 to 2 μB too high where those are about 2 μB or less. Plain r²SCAN also gives moments, small or large, to many metals that have no magnetic order."], "caution": "Some of these results are doubtful; see the notes after them.", "values": {"magnetic_order": "antiferromagnetic", "kind_of_order_is_decided_in_this_method": false, "net_moment_μB_per_formula_unit": 0.0, "site_moments_μB": {"Ti1": [0.08, -0.08, 0.0], "Ti2": [0.21, -0.21, 0.12, -0.12], "Co": [1.52, -1.52]}, "with_spin_orbit": {"sizes_of_spin_moments_μB": {"Ti": {"from": 0.0, "to": 0.21}, "Co": 1.52}}, "without_it_on_the_same_k_points": {"sizes_of_spin_moments_μB": {"Ti": {"from": 0.0, "to": 0.21}, "Co": 1.52}}, "list_of_orders": [{"order": "parallel spins", "energy_meV_per_magnetic_atom": 0}, {"order": "the ground state's order (spins opposed in all of the Co–Co pairs at 5.22 Å and half at 7.84 Å)", "energy_meV_per_magnetic_atom": 1.5}, {"order": "spins opposed in half of the Co–Co pairs at 5.22 Å and 3/4 at 7.84 Å", "energy_meV_per_magnetic_atom": 5.1}, {"order": "spins opposed in none of the Co–Co pairs at 5.22 Å and half at 7.84 Å", "energy_meV_per_magnetic_atom": 11.0}]}, "structure": {"cell": {"a": 10.45, "c": 5.228}, "sites": [["Ti", "4c", 0, 0.5, 0], ["Ti", "16k", 0.0748, 0.2177, 0.2384], ["Co", "2a", 0, 0, 0], ["Sb", "2b", 0, 0, 0.5], ["Sb", "8j", 0.1636, 0.6636, 0.25]], "relaxed_in": "r²SCAN", "starting_structure": "a calculated one, made by putting other elements into a structure from the Materials Project or the Crystallography Open Database and relaxing it with the learned potential PET-OMat"}, "ground_state": {"method": "r²SCAN", "program": "dft", "energy_above_hull_meV_per_atom": 5}, "notes_on_the_results": {"notes": ["By their coarse meshes of k-points, the list's energies can be several meV off.", "The magnetic order is undecided, since the lowest states are too close to rank with confidence. One of them has a net moment of 1.5 μB per formula unit, and the values are for another. Spins are opposed in all of the Co–Co pairs at 5.23 Å. The spins form alternating (101) layers, 4.7 Å apart.", "This is the lowest state found from six collinear starts. The list's distances and energies, per Co, are from rougher runs with fewer k-points, on the structure relaxed from parallel spins. With the two compared states relaxed and with the full k-points, this state lies 1.8 meV per Co below parallel spins. The list leaves out further states, from +27 up.", "By our own fit to the orders' energies, the couplings compete. So a non-collinear order, which this search leaves out, is likely to be lower.", "In its magnetic order, a distortion shifts atoms by up to 0.01 Å, which is averaged out in the structure that is given."]}}